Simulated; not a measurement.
{"reaction": "SeCl(NHMe) → SeCl + NHMe", "what": "Loss of NHMe from chloro(methylamido)selenium as a radical, in the gas", "ligands": {"NHMe": "methylamido"}, "about": "Each species is calculated as one uncharged molecule in vacuum, in its lowest form found, whatever its form in a real solid, liquid or vapour. Molecules are chosen to fill series, and some have never been made.", "series": ["Loss of NHMe from MCl(NHMe) as a radical, in the gas", "Loss of X from SeClX as a radical, in the gas", "Loss of NHMe from Se(NHMe)Z as a radical, in the gas"], "method": {"program": "The DFT code, in Gaussian basis sets, with all electrons and scalar relativity (X2C).", "structures": "Shapes, conformers and spins were searched with the learned potential OrbMol-v2. The lowest few of each spin were then relaxed in PBE0-D3(BJ), which also gave the harmonic vibrations. That used x2c-TZVPPall on C and H, and the energies' basis on other atoms.", "energies": "Single points on those structures, each with a search for lower electronic states, in x2c-TZVPPall (quadruple zeta from K on) with added diffuse functions, and with no counterpoise correction. Open shells are unrestricted, and so is a singlet where that lowers it. Each species has the spin that is lowest in ωB97M-V, which is the main method. ωB97M(2) is a double hybrid.", "CCSD(T)": "On restricted Hartree–Fock orbitals, in x2c-TZVPPall, plus MP2's change on going to x2c-QZVPPall with added diffuse functions. Hf to Hg instead have cc-pwCVTZ-PP and cc-pwCVQZ-PP, with core potentials. The valence is correlated, with any shells just under it, and the rest is frozen. It isn't extrapolated to a complete basis.", "thermal_terms": "An ideal gas at 1 bar, of rigid rotors with PBE0-D3(BJ)'s unscaled harmonic vibrations. The entropy of modes under about 100 cm⁻¹ is damped by Grimme's formula. Only one conformer counts, so entropies and free energies of floppy molecules are rough. All the methods share these terms, and the spin–orbit shift.", "charges_and_bond_orders": "Intrinsic charges and spin populations come from the DFT code's own form of intrinsic atomic orbitals, and bond orders are Wiberg–Mayer indices in similar orbitals.", "spin_orbit_coupling": "Only degenerate radicals' first-order lowering is counted, from their PBE0 orbitals, or for a free atom from the DFT code's built-in PBE atom."}, "check_against_measurements": "This reaction counts as unchecked, as the check had too few cases like it. On 36 measured main-group bond enthalpies (nearly all to H, halogens or alkyls, and none of them to Ga or In), ωB97M-V is off by a mean of 10 kJ/mol (3.1%), and passes the marks that were set beforehand.", "check_of_the_search": "Of 139 random reactions that were searched again, with 2.5 times the effort and other random starts, 0 of 263 species and 2 of 32 saddles came out over 4 kJ/mol lower. The largest fall in a barrier was 41 kJ/mol (13%). The reaction enthalpies moved by a mean of 0.1 kJ/mol (0.04%). That leaves out 1 whose repeat hadn't ended.", "products_less_reactants": {"enthalpy_at_298_K_kJ_per_mol": {"ωB97M-V": 242.5, "PBE0-D3(BJ)": 242.9, "r²SCAN-D4": 234.0, "ωB97M(2)": 253.9, "CCSD(T)": 246.1}, "agreement": "The 5 values agree on its sign. They span 20 kJ/mol, or 8% of ωB97M-V's.", "its_parts_kJ_per_mol": {"ωB97M-V electronic energy": 265.8, "spin–orbit shift": -10.5, "PBE0-D3(BJ) zero-point energy": -16.1, "heating to 298 K": 3.4}, "PBE0-D3(BJ)_entropy_at_298_K_J_per_mol_K": 156, "ωB97M-V_Gibbs_energy_at_1_bar_kJ_per_mol": {"298 K": 196, "500 K": 164, "700 K": 132}, "D3(BJ)_dispersion's_part_of_PBE0's_value_kJ_per_mol": 8.3}, "the_broken_bond_in_PBE0-D3(BJ)": {"ligand": "NHMe", "distances_Å": {"Se–N": 1.776}, "bond_order": 1.1, "relaxed_force_constant_N_per_m": 352, "ligand's_intrinsic_charge_e": -0.11, "ligand's_Bader_charge_e": -0.29, "electronic_energy_to_part_the_unrelaxed_fragments_kJ_per_mol": 279, "their_relaxation_afterwards_kJ_per_mol": {"the rest": -7, "the ligand": -6}}, "ceilings_on_the_rate": {"method": "A rough ceiling, as no path was searched: the equilibrium constant, times the rate at which the two products would rejoin if every collision of hard spheres 5 Å across did so, and at most kT/h. A barrier to rejoining, a change of spin or the need to line up makes the real rate lower, perhaps by powers of ten. It's the forward rate alone, in the high-pressure limit, so a small molecule at a reactor's pressure can be far slower, and a surface far faster. The rates aren't checked against measurements, and an error of 10 kJ/mol changes one 8-fold at 300 °C. The methods share their entropies, whose error can be tenfold too, and isn't in the spread.", "200 °C": {"log10_of_the_rate_per_s": {"ωB97M-V": -8.7, "PBE0-D3(BJ)": -8.7, "r²SCAN-D4": -7.7, "ωB97M(2)": -9.9, "CCSD(T)": -9.1}, "spread_across_methods_in_powers_of_ten": 2.2, "in_ωB97M-V": {"set_by": "the products' parting", "ΔH_kJ_per_mol": 242, "log10_of_the_prefactor_of_exp(−ΔH/RT)_per_s": 18.1}}, "300 °C": {"log10_of_the_rate_per_s": {"ωB97M-V": -4.0, "PBE0-D3(BJ)": -4.1, "r²SCAN-D4": -3.2, "ωB97M(2)": -5.1, "CCSD(T)": -4.4}, "spread_across_methods_in_powers_of_ten": 1.8, "in_ωB97M-V": {"set_by": "the products' parting", "ΔH_kJ_per_mol": 242, "log10_of_the_prefactor_of_exp(−ΔH/RT)_per_s": 18.0}}, "400 °C": {"log10_of_the_rate_per_s": {"ωB97M-V": -0.8, "PBE0-D3(BJ)": -0.8, "r²SCAN-D4": -0.1, "ωB97M(2)": -1.7, "CCSD(T)": -1.0}, "spread_across_methods_in_powers_of_ten": 1.5, "in_ωB97M-V": {"set_by": "the products' parting", "ΔH_kJ_per_mol": 241, "log10_of_the_prefactor_of_exp(−ΔH/RT)_per_s": 17.9}}}, "species": [{"species": "SeCl(NHMe)", "name": "chloro(methylamido)selenium", "formula": "CH4ClNSe", "spin": "singlet", "starts_relaxed": {"by the learned potential": 24, "by DFT, until clearly higher": 3}, "in_PBE0-D3(BJ)": {"bonds_to_the_centre": [{"ligand": "Cl", "count": 1, "distances_Å": {"Se–Cl": 2.215}, "bond_order": 0.8, "relaxed_force_constant_N_per_m": 190, "ligand's_intrinsic_charge_e": -0.31}, {"ligand": "NHMe", "count": 1, "distances_Å": {"Se–N": 1.776}, "bond_order": 1.1, "relaxed_force_constant_N_per_m": 352, "ligand's_intrinsic_charge_e": -0.11}], "angles_degrees": {"Cl–Se–N": [105]}, "centre's_charge_e": {"intrinsic": 0.42, "Bader": 0.71}, "dipole_moment_D": 2.63, "highest_filled_level_eV": -6.65, "orbital_gap_eV": 4.9, "zero_point_energy_kJ_per_mol": 147.4, "entropy_at_298_K_J_per_mol_K": 334, "strongest_harmonic_infrared_bands_[cm⁻¹,km/mol]": [[366, 64], [586, 118], [759, 17], [3032, 36], [3593, 25]], "atoms_Å": "Se 0.000 0.000 0.000; Cl 0.009 0.068 2.214; C -2.782 -0.310 -0.129; N -1.483 -0.885 -0.417; H -2.806 0.715 -0.497; H -3.549 -0.886 -0.649; H -3.010 -0.301 0.942; H -1.421 -1.875 -0.229"}}, {"species": "SeCl", "name": "selenium monochloride", "formula": "ClSe", "spin": "doublet", "⟨S²⟩_in_ωB97M-V": 0.753, "starts_relaxed": {"by the learned potential": 8, "by DFT, until clearly higher": 1}, "in_PBE0-D3(BJ)": {"bonds_to_the_centre": [{"ligand": "Cl", "count": 1, "distances_Å": {"Se–Cl": 2.117}, "bond_order": 1.16, "relaxed_force_constant_N_per_m": 298, "ligand's_intrinsic_charge_e": -0.13}], "centre's_charge_e": {"intrinsic": 0.13, "Bader": 0.3}, "centre's_intrinsic_spin_population": 0.89, "dipole_moment_D": 0.67, "highest_filled_level_eV": -6.81, "orbital_gap_eV": 2.36, "zero_point_energy_kJ_per_mol": 2.7, "entropy_at_298_K_J_per_mol_K": 245, "strongest_harmonic_infrared_bands_[cm⁻¹,km/mol]": [[455, 21]], "atoms_Å": "Se 0.000 0.000 0.000; Cl -0.009 -1.930 0.871"}}, {"species": "NHMe", "name": "methylaminyl radical", "formula": "CH4N", "smiles": "C[NH]", "spin": "doublet", "⟨S²⟩_in_ωB97M-V": 0.754}], "run_times": ["search over shapes, conformers and spins, with the learned potential OrbMol-v2, 3 runs (2 to 8 atoms): 10 to 28 s each on 4 vCPUs (AMD EPYC).", "PBE0-D3(BJ) relaxations and vibrations, in the DFT code, 3 runs (2 to 8 atoms): 23 to 163 s each on 4 vCPUs (AMD EPYC).", "single points in four functionals, with PBE0's charges and bond orders, in the DFT code, 3 runs (2 to 8 atoms): 20 to 105 s each on 4 vCPUs (AMD EPYC).", "CCSD(T) in a triple-zeta basis, and MP2 in a quadruple-zeta one, in the DFT code (8 atoms): 33 s on 8 vCPUs (AMD EPYC).", "CCSD(T) in a triple-zeta basis, and MP2 in a quadruple-zeta one, in the DFT code, 2 runs (2 to 6 atoms): 11 to 16 s each on 4 vCPUs (AMD EPYC).", "PBE0-D3(BJ) single points of the two unrelaxed fragments, in the DFT code (2 atoms): 11 s on 4 vCPUs (AMD EPYC)."]}